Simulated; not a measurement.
{"formula": "Y2OS2", "space_group": "P2_1/c", "property": "point defect", "of": {"defect": "Mg on Y's site", "site": ["Y", "4e", 0.0757, 0.1444, 0.3217]}, "method": {"name": "HSE06 supercell at one k-point, with the atoms held where r²SCAN left them after a search in PBEsol, and corrected for its size", "program": "VASP 6.6.1, with our DFT code for the band gap and the permittivities, and pydefect 0.10.1 for the correction", "known_error": "Only two deep acceptors' levels were checked, which were 0.06 and 0.13 eV deeper than measured; it binds localised holes less deeply than our study in r²SCAN, by up to 2 eV in the widest gaps."}, "notes": ["Only the nearest neighbours are listed, so longer bonds may be left out.", "The remaining notes are on the crystal's structure and ground state.", "The gap in r²SCAN is typically 20 to 30% too narrow, by our tests."], "caution": "Some of these results are doubtful; see the notes after them.", "structure": {"cell": {"a": 8.282, "b": 6.89, "c": 6.866, "beta": 99.48}, "sites": [["Y", "4e", 0.0757, 0.1444, 0.3217], ["Y", "4e", 0.3612, 0.5541, 0.2497], ["O", "4e", 0.1166, 0.0872, 0.6494], ["S", "4e", 0.1801, 0.6335, 0.5758], ["S", "4e", 0.4241, 0.2234, 0.4694]], "relaxed_in": "r²SCAN", "starting_structure": "a measured one from the Crystallography Open Database"}, "values": {"host_band_gap_eV": 3.58, "stable_charges": [0, -1], "further_charges_may_be_stable": true, "transition_levels": [{"charges": "0/-1", "above_valence_band_eV": null, "below_conduction_band_eV": null}]}, "ground_state": {"method": "r²SCAN", "program": "our DFT code", "energy_above_hull_meV_per_atom": 11, "magnetic_order": "none"}, "notes_on_the_results": {"notes": ["Charges from +1 to −1 were calculated, in a supercell of 60 atoms whose images lie 9.7 Å apart. There, at one mean-value k-point, away from Γ, VASP relaxed ten defect structures with PBEsol, and then, with r²SCAN, the best at each charge that the defect held. A relaxation stops, often at its first step in the second functional, once it is predicted to gain under 4 meV more in the first or 8 meV in the second, and that gain is counted. One that runs out of steps may have up to 50 meV left. The size correction (after Kumagai and Oba) uses a static permittivity of 15.8 to 17.3 by axis. Of two sites it is on the one that is lowest at a charge of −1, by 0.04 eV in PBEsol. Its other charges were started only there, and on another site its levels may differ.", "VASP then ran HSE06 on two of the defect's structures and on the perfect cell, with the atoms held. Those are the states that were stable in r²SCAN or might become so, and the hybrid hasn't tested any other charge. The valence-band top is the perfect cell's highest level, moved by r²SCAN's step from its k-point to the true top, and the gap of 3.6 eV is HSE06's by our DFT code.", "As the Fermi level rises through the gap, the defect's charge goes from 0 to −1. (0/−1) isn't settled: at a charge of 0, the study in r²SCAN, with self-interaction taken out, traps its hole, and the hybrid binds it less than that study does, and by under 0.6 eV if at all, on a structure from that study. It isn't known whether the defect can turn positive.", "Counting from the valence-band top, the study from r²SCAN's energies, in the same gap, has (0/−1) at 0.44 eV. That study's energy at a charge of 0 isn't plain r²SCAN's, whose self-interaction tends to spread a carrier. The trapped hole's energy is taken from its orbital, as calculated in the same structure without that carrier.", "At a charge of −1, it has 3 O at 2.13 to 2.17 Å and 3 S at 2.69 to 3.15 Å, where Y had 3 O at 2.25 to 2.29 Å and 3 S at 2.78 to 2.95 Å.", "With self-interaction taken out, the study in r²SCAN traps a hole 0.44 eV from the valence-band top, at a charge of 0. Methods can differ by half an eV or more on such a carrier, even on one structure.", "These further numbers aren't settled. A state at a charge of 0 isn't counted, since a carrier is bound less than in r²SCAN with its self-interaction taken out. If it is counted, then by HSE06's own states, at 0 and −1, (0/−1) lies 0.25 eV above the valence-band top.", "No starting structure put a second hole into the first one's distortion, so a state with two may lie lower than any here, which would deepen its level or add one.", "HSE06 often makes so wide a gap too narrow, by a few tenths of an eV or, in the widest, by over 2 eV, so levels may lie further from one edge or both than is given, and one just inside the true gap may be missed."]}, "run_times": {"this_property": ["Our DFT code, r²SCAN single point (20 atoms, 24 k-points): 11 s on 4 vCPUs (AMD EPYC).", "Our DFT code, HSE06 single point with band energies (20 atoms, 24 k-points, bands at 1 k-point): 1.8 min on 16 vCPUs (AMD EPYC).", "Our DFT code, r²SCAN single point with band energies (20 atoms, 54 k-points, bands at 4 k-points): 18 s on 4 vCPUs (AMD EPYC).", "Our DFT code, r²SCAN DFPT Γ-point phonons, permittivity and Born charges with their ground state (20 atoms, 24 k-points, further k-points of its own for the field's response): 55 s on 16 vCPUs (AMD EPYC).", "pydefect, finite-size charge corrections, 20 runs: 2 to 6 s each on 4 vCPUs, summing to 67 s.", "Its runs, timed or not, include those on the perfect crystal, and the semilocal search for the defect's structures."]}}